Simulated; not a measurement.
{"formula": "Mn2FeIr", "space_group": "I-4m2", "property": "magnetic moments under pressure", "method": {"name": "r²SCAN, from cells of slightly less and more volume with the shape and atoms relaxed, at 0 K", "program": "dft", "known_error": "In our tests of r²SCAN on three strongly magnetic metals, the net moment's fall with pressure was within 12% of the measured one in two of them, but three times too small in YFe₂, and in 29 crystals whose d ln m/d ln V was 1 or more, another meta-GGA found no magnetic order in half, and typically differed by a factor of two in the rest."}, "notes": ["r²SCAN can give V, Cr or Mn moments that are too large, or that the real metal lacks, and may then make it far too soft. In one test, on ten metals in which a third or more of the atoms were of those elements and had at least 1 μB, three bulk moduli were 24 to 43% below the measured ones, and the rest within 18%.", "The values leave out spin–orbit coupling.", "The remaining notes are on the crystal's structure and ground state.", "r²SCAN puts the magnetic metals Cr, Fe and Co too low in energy beside many of their compounds, so one that has been made can seem unstable, most of all where that element is among its competing phases.", "r²SCAN can give a metal moments that are too large, or that the real one lacks, and can choose the wrong order.", "r²SCAN's large moments on Mn made several metals' volumes over 5% too large in our tests."], "values": {"log_moment_slope_with_log_volume": 0.75, "hydrostatic_bulk_modulus_GPa": 156}, "structure": {"cell": {"a": 3.821, "c": 7.379}, "sites": [["Mn", "2a", 0, 0, 0], ["Mn", "2c", 0, 0.5, 0.25], ["Fe", "2b", 0, 0, 0.5], ["Ir", "2d", 0, 0.5, 0.75]], "relaxed_in": "r²SCAN", "starting_structure": "a calculated one from the Alexandria database"}, "ground_state": {"method": "r²SCAN", "program": "dft", "energy_above_hull_meV_per_atom": 61, "magnetic_order": "ferrimagnetic"}, "notes_on_the_results": {"notes": ["With 2% less and more volume (steps of 0.02 in ln V), and the shape and atoms relaxed, in the same magnetic order, the pressure changes by +3.25 and −2.99 GPa, which is a bulk modulus of 156 GPa. Each 1% of volume changes a by 0.38% and c by 0.24%.", "The integral of the spin density's size, which is 2.78 μB per atom, changes by −1.54% when squeezed and by +1.47% when stretched, so d ln m/d ln V is 0.75. The net moment changes by −0.017 and +0.015 μB per formula unit."]}, "run_times": {"this_property": ["r²SCAN relaxation in a fixed cell, 7 runs (4 atoms, 3,888 k-points, spin-polarised, 1 step): 11 to 28 s each on 16 vCPUs, summing to 2.6 min."]}}